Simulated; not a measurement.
{"series": "Quadrupole couplings: perfect cells of amorphous In–Ga–Zn oxides with Ga:Zn = 1:1", "what_changes": "In's share of the cations, and the rate of cooling where the members' names differ in it", "about": "These values are gathered from the members' own records, and the series may have further members that aren't given here. A pair of members is compared in the methods that have both. The methods disagree on it if two put it in opposite orders, each by more than any stated margin, and it's otherwise too close to tell if one is within that margin. Signs are counted likewise. A percentage is null where the mean size is within the margin. Agreement between methods doesn't show that they're right.", "quantities": [{"quantity": "the mean over a film of the mean size of ¹⁷O's C_Q over a cell's atoms, in MHz", "methods_and_checks": ["Plane-wave PAW DFT in VASP 6.6.1, with the potentials In_d, Ga_d_GW, Zn, O and H, at 450 eV, in a periodic amorphous cell of about 72 metal atoms, made self-consistent at the one k-point (¼, ¼, ¼). Each run begins with a rough one in PBEsol, which in a charged cell gives a BRMIX warning, as it starts from neutral atoms. Every run is a single point at a structure that r²SCAN relaxed in our DFT code, in a cell that a learned potential had quenched. r²SCAN and LAK are meta-GGAs, and HSE06 is a screened hybrid. A quadrupole coupling, as NMR sees it, is C_Q = eQV_zz/h, where V_zz is the largest principal value in size of the electric field gradient at the nucleus, with the atoms at rest and no spin. η is that tensor's asymmetry, from 0 to 1, and near 1 the sign of C_Q means little. Q is 2.85783 for ²H, −25.58 for ¹⁷O, 772 for ¹¹⁵In, 107 for ⁷¹Ga and 122 for ⁶⁷Zn, in mb (Pyykkö, Mol. Phys. 116, 1328, 2018), the last good to 8%. The cores are frozen, so their polarisation is left out. Semicore r²SCAN frees the s and p shells under the metals' d shells, with their _sv_GW potentials at 520 eV. In, Ga and Zn count as bonded to O within 2.65, 2.35 and 2.5 Å, and to H within 2.45, 2.2 and 2.25, and H to O within 1.3. Against PySCF's r²SCAN with all electrons in 11 small molecules, the gradients at In, Ga and Zn were on average 10 to 12% too small with the usual potentials, and 2 to 4% with semicore ones, which free the next s and p shells. With either they were about 4% too small at O, and 3% too large at H. In four cells of amorphous InGaZnO₄, semicore potentials raised In's by 10%, Ga's by 9% and Zn's by 4%. No value here is corrected for that. In five defects' cells with the usual potentials, a cutoff of 600 eV or four k-points moved an element's in r²SCAN by under 1% on average. No larger cell was tried, and no second code has repeated a film. Against seven measured couplings of Zn, Ga and O in crystalline oxides and hydroxides, r²SCAN's median miss was 20%, which misses our bar of 15%, LAK's 20% and HSE06's 18%. r²SCAN's were 20 to 26% too small at three Ga, 43% at the one Zn, and up to 17% too large at three O. With semicore potentials, which we tried afterwards, its median miss was 18%. We found none at In or H, or in a film. The methods share their atoms, so they can agree on a difference that is only the sample's scatter."], "members": [{"member": "In:Ga:Zn = 0:1:1, cooled at 10 K/ps", "note": "Over 8 values, with a standard error of about 0.03.", "r²SCAN": 4.22, "LAK": 3.96, "HSE06": 4.37, "semicore r²SCAN": 4.23}, {"member": "In:Ga:Zn = 1:1:1, cooled at 10 K/ps", "note": "Over 8 values, with a standard error of about 0.06.", "r²SCAN": 3.62, "LAK": 3.39, "HSE06": 3.77, "semicore r²SCAN": 3.62}, {"member": "In:Ga:Zn = 2:1:1, cooled at 10 K/ps", "note": "Over 8 values, with a standard error of about 0.07.", "r²SCAN": 3.5, "LAK": 3.27, "HSE06": 3.67, "semicore r²SCAN": 3.5}, {"member": "In:Ga:Zn = 3:1:1, cooled at 10 K/ps", "note": "Over 8 values, with a standard error of about 0.06.", "r²SCAN": 3.35, "LAK": 3.12, "HSE06": 3.51, "semicore r²SCAN": 3.34}, {"member": "In:Ga:Zn = 4:1:1, cooled at 10 K/ps", "note": "Over 7 values, with a standard error of about 0.07.", "r²SCAN": 3.27, "LAK": 3.05, "HSE06": 3.43, "semicore r²SCAN": 3.27}, {"member": "In:Ga:Zn = 10:1:1, cooled at 30 K/ps", "note": "Over 7 values, with a standard error of about 0.05.", "r²SCAN": 3.1, "LAK": 2.89, "HSE06": 3.27, "semicore r²SCAN": 3.09}], "agreement": {"margin": 0.1, "all methods": {"on_each_member's_sign": {"agree": 6, "disagree": 0}, "on_each_pair's_order": {"agree": 13, "disagree": 0, "too_close_to_tell": 2}}, "LAK against r²SCAN": {"on_each_member's_sign": {"agree": 6, "disagree": 0}, "on_each_pair's_order": {"agree": 14, "disagree": 0, "too_close_to_tell": 1}, "mean_difference": -0.23, "mean_absolute_difference_as_percent_of_the_mean_size": 6.6, "mean_absolute_difference_in_changes_between_members_as_percent_of_their_mean_size": 4.1}, "HSE06 against r²SCAN": {"on_each_member's_sign": {"agree": 6, "disagree": 0}, "on_each_pair's_order": {"agree": 13, "disagree": 0, "too_close_to_tell": 2}, "mean_difference": 0.16, "mean_absolute_difference_as_percent_of_the_mean_size": 4.6, "mean_absolute_difference_in_changes_between_members_as_percent_of_their_mean_size": 2.4}, "semicore r²SCAN against r²SCAN": {"on_each_member's_sign": {"agree": 6, "disagree": 0}, "on_each_pair's_order": {"agree": 14, "disagree": 0, "too_close_to_tell": 1}, "mean_difference": -0.00167, "mean_absolute_difference_as_percent_of_the_mean_size": 0.1, "mean_absolute_difference_in_changes_between_members_as_percent_of_their_mean_size": 1.9}}}, {"quantity": "the mean over a film of the mean size of ⁶⁷Zn's C_Q over a cell's atoms, in MHz", "methods_and_checks": ["Plane-wave PAW DFT in VASP 6.6.1, with the potentials In_d, Ga_d_GW, Zn, O and H, at 450 eV, in a periodic amorphous cell of about 72 metal atoms, made self-consistent at the one k-point (¼, ¼, ¼). Each run begins with a rough one in PBEsol, which in a charged cell gives a BRMIX warning, as it starts from neutral atoms. Every run is a single point at a structure that r²SCAN relaxed in our DFT code, in a cell that a learned potential had quenched. r²SCAN and LAK are meta-GGAs, and HSE06 is a screened hybrid. A quadrupole coupling, as NMR sees it, is C_Q = eQV_zz/h, where V_zz is the largest principal value in size of the electric field gradient at the nucleus, with the atoms at rest and no spin. η is that tensor's asymmetry, from 0 to 1, and near 1 the sign of C_Q means little. Q is 2.85783 for ²H, −25.58 for ¹⁷O, 772 for ¹¹⁵In, 107 for ⁷¹Ga and 122 for ⁶⁷Zn, in mb (Pyykkö, Mol. Phys. 116, 1328, 2018), the last good to 8%. The cores are frozen, so their polarisation is left out. Semicore r²SCAN frees the s and p shells under the metals' d shells, with their _sv_GW potentials at 520 eV. In, Ga and Zn count as bonded to O within 2.65, 2.35 and 2.5 Å, and to H within 2.45, 2.2 and 2.25, and H to O within 1.3. Against PySCF's r²SCAN with all electrons in 11 small molecules, the gradients at In, Ga and Zn were on average 10 to 12% too small with the usual potentials, and 2 to 4% with semicore ones, which free the next s and p shells. With either they were about 4% too small at O, and 3% too large at H. In four cells of amorphous InGaZnO₄, semicore potentials raised In's by 10%, Ga's by 9% and Zn's by 4%. No value here is corrected for that. In five defects' cells with the usual potentials, a cutoff of 600 eV or four k-points moved an element's in r²SCAN by under 1% on average. No larger cell was tried, and no second code has repeated a film. Against seven measured couplings of Zn, Ga and O in crystalline oxides and hydroxides, r²SCAN's median miss was 20%, which misses our bar of 15%, LAK's 20% and HSE06's 18%. r²SCAN's were 20 to 26% too small at three Ga, 43% at the one Zn, and up to 17% too large at three O. With semicore potentials, which we tried afterwards, its median miss was 18%. We found none at In or H, or in a film. The methods share their atoms, so they can agree on a difference that is only the sample's scatter."], "members": [{"member": "In:Ga:Zn = 0:1:1, cooled at 10 K/ps", "note": "Over 8 values, with a standard error of about 0.4.", "r²SCAN": 21.8, "LAK": 22.2, "HSE06": 22.4, "semicore r²SCAN": 22.6}, {"member": "In:Ga:Zn = 1:1:1, cooled at 10 K/ps", "note": "Over 8 values, with a standard error of about 0.5.", "r²SCAN": 22.2, "LAK": 22.6, "HSE06": 22.7, "semicore r²SCAN": 22.9}, {"member": "In:Ga:Zn = 2:1:1, cooled at 10 K/ps", "note": "Over 8 values, with a standard error of about 0.8.", "r²SCAN": 22.6, "LAK": 23.0, "HSE06": 23.2, "semicore r²SCAN": 23.3}, {"member": "In:Ga:Zn = 3:1:1, cooled at 10 K/ps", "note": "Over 8 values, with a standard error of about 0.8.", "r²SCAN": 22.2, "LAK": 22.6, "HSE06": 22.7, "semicore r²SCAN": 23.0}, {"member": "In:Ga:Zn = 4:1:1, cooled at 10 K/ps", "note": "Over 7 values, with a standard error of about 1.6.", "r²SCAN": 22.2, "LAK": 22.6, "HSE06": 22.8, "semicore r²SCAN": 23.0}, {"member": "In:Ga:Zn = 10:1:1, cooled at 30 K/ps", "note": "Over 7 values, with a standard error of about 1.6.", "r²SCAN": 21.6, "LAK": 22.0, "HSE06": 22.1, "semicore r²SCAN": 22.3}], "agreement": {"margin": 2.2, "all methods": {"on_each_member's_sign": {"agree": 6, "disagree": 0}, "on_each_pair's_order": {"agree": 0, "disagree": 0, "too_close_to_tell": 15}}, "LAK against r²SCAN": {"on_each_member's_sign": {"agree": 6, "disagree": 0}, "on_each_pair's_order": {"agree": 0, "disagree": 0, "too_close_to_tell": 15}, "mean_difference": 0.4, "mean_absolute_difference_as_percent_of_the_mean_size": 1.8, "mean_absolute_difference_in_changes_between_members_as_percent_of_their_mean_size": null}, "HSE06 against r²SCAN": {"on_each_member's_sign": {"agree": 6, "disagree": 0}, "on_each_pair's_order": {"agree": 0, "disagree": 0, "too_close_to_tell": 15}, "mean_difference": 0.55, "mean_absolute_difference_as_percent_of_the_mean_size": 2.5, "mean_absolute_difference_in_changes_between_members_as_percent_of_their_mean_size": null}, "semicore r²SCAN against r²SCAN": {"on_each_member's_sign": {"agree": 6, "disagree": 0}, "on_each_pair's_order": {"agree": 0, "disagree": 0, "too_close_to_tell": 15}, "mean_difference": 0.75, "mean_absolute_difference_as_percent_of_the_mean_size": 3.4, "mean_absolute_difference_in_changes_between_members_as_percent_of_their_mean_size": null}}}, {"quantity": "the mean over a film of the mean size of ⁷¹Ga's C_Q over a cell's atoms, in MHz", "methods_and_checks": ["Plane-wave PAW DFT in VASP 6.6.1, with the potentials In_d, Ga_d_GW, Zn, O and H, at 450 eV, in a periodic amorphous cell of about 72 metal atoms, made self-consistent at the one k-point (¼, ¼, ¼). Each run begins with a rough one in PBEsol, which in a charged cell gives a BRMIX warning, as it starts from neutral atoms. Every run is a single point at a structure that r²SCAN relaxed in our DFT code, in a cell that a learned potential had quenched. r²SCAN and LAK are meta-GGAs, and HSE06 is a screened hybrid. A quadrupole coupling, as NMR sees it, is C_Q = eQV_zz/h, where V_zz is the largest principal value in size of the electric field gradient at the nucleus, with the atoms at rest and no spin. η is that tensor's asymmetry, from 0 to 1, and near 1 the sign of C_Q means little. Q is 2.85783 for ²H, −25.58 for ¹⁷O, 772 for ¹¹⁵In, 107 for ⁷¹Ga and 122 for ⁶⁷Zn, in mb (Pyykkö, Mol. Phys. 116, 1328, 2018), the last good to 8%. The cores are frozen, so their polarisation is left out. Semicore r²SCAN frees the s and p shells under the metals' d shells, with their _sv_GW potentials at 520 eV. In, Ga and Zn count as bonded to O within 2.65, 2.35 and 2.5 Å, and to H within 2.45, 2.2 and 2.25, and H to O within 1.3. Against PySCF's r²SCAN with all electrons in 11 small molecules, the gradients at In, Ga and Zn were on average 10 to 12% too small with the usual potentials, and 2 to 4% with semicore ones, which free the next s and p shells. With either they were about 4% too small at O, and 3% too large at H. In four cells of amorphous InGaZnO₄, semicore potentials raised In's by 10%, Ga's by 9% and Zn's by 4%. No value here is corrected for that. In five defects' cells with the usual potentials, a cutoff of 600 eV or four k-points moved an element's in r²SCAN by under 1% on average. No larger cell was tried, and no second code has repeated a film. Against seven measured couplings of Zn, Ga and O in crystalline oxides and hydroxides, r²SCAN's median miss was 20%, which misses our bar of 15%, LAK's 20% and HSE06's 18%. r²SCAN's were 20 to 26% too small at three Ga, 43% at the one Zn, and up to 17% too large at three O. With semicore potentials, which we tried afterwards, its median miss was 18%. We found none at In or H, or in a film. The methods share their atoms, so they can agree on a difference that is only the sample's scatter."], "members": [{"member": "In:Ga:Zn = 0:1:1, cooled at 10 K/ps", "note": "Over 8 values, with a standard error of about 0.4.", "r²SCAN": 15.8, "LAK": 15.8, "HSE06": 16.4, "semicore r²SCAN": 17.3}, {"member": "In:Ga:Zn = 1:1:1, cooled at 10 K/ps", "note": "Over 8 values, with a standard error of about 0.4.", "r²SCAN": 16.1, "LAK": 16.2, "HSE06": 16.8, "semicore r²SCAN": 17.6}, {"member": "In:Ga:Zn = 2:1:1, cooled at 10 K/ps", "note": "Over 8 values, with a standard error of about 0.4.", "r²SCAN": 16.1, "LAK": 16.2, "HSE06": 16.7, "semicore r²SCAN": 17.5}, {"member": "In:Ga:Zn = 3:1:1, cooled at 10 K/ps", "note": "Over 8 values, with a standard error of about 0.6.", "r²SCAN": 16.9, "LAK": 17.0, "HSE06": 17.5, "semicore r²SCAN": 18.4}, {"member": "In:Ga:Zn = 4:1:1, cooled at 10 K/ps", "note": "Over 7 values, with a standard error of about 0.6.", "r²SCAN": 15.8, "LAK": 15.9, "HSE06": 16.4, "semicore r²SCAN": 17.2}, {"member": "In:Ga:Zn = 10:1:1, cooled at 30 K/ps", "note": "Over 7 values, with a standard error of about 0.8.", "r²SCAN": 14.7, "LAK": 14.7, "HSE06": 15.2, "semicore r²SCAN": 15.9}], "agreement": {"margin": 1.1, "all methods": {"on_each_member's_sign": {"agree": 6, "disagree": 0}, "on_each_pair's_order": {"agree": 3, "disagree": 0, "too_close_to_tell": 12}}, "LAK against r²SCAN": {"on_each_member's_sign": {"agree": 6, "disagree": 0}, "on_each_pair's_order": {"agree": 3, "disagree": 0, "too_close_to_tell": 12}, "mean_difference": 0.0667, "mean_absolute_difference_as_percent_of_the_mean_size": 0.4, "mean_absolute_difference_in_changes_between_members_as_percent_of_their_mean_size": null}, "HSE06 against r²SCAN": {"on_each_member's_sign": {"agree": 6, "disagree": 0}, "on_each_pair's_order": {"agree": 3, "disagree": 0, "too_close_to_tell": 12}, "mean_difference": 0.6, "mean_absolute_difference_as_percent_of_the_mean_size": 3.8, "mean_absolute_difference_in_changes_between_members_as_percent_of_their_mean_size": null}, "semicore r²SCAN against r²SCAN": {"on_each_member's_sign": {"agree": 6, "disagree": 0}, "on_each_pair's_order": {"agree": 3, "disagree": 0, "too_close_to_tell": 12}, "mean_difference": 1.42, "mean_absolute_difference_as_percent_of_the_mean_size": 8.9, "mean_absolute_difference_in_changes_between_members_as_percent_of_their_mean_size": null}}}, {"quantity": "the mean over a film of the mean size of ¹¹⁵In's C_Q over a cell's atoms, in MHz", "methods_and_checks": ["Plane-wave PAW DFT in VASP 6.6.1, with the potentials In_d, Ga_d_GW, Zn, O and H, at 450 eV, in a periodic amorphous cell of about 72 metal atoms, made self-consistent at the one k-point (¼, ¼, ¼). Each run begins with a rough one in PBEsol, which in a charged cell gives a BRMIX warning, as it starts from neutral atoms. Every run is a single point at a structure that r²SCAN relaxed in our DFT code, in a cell that a learned potential had quenched. r²SCAN and LAK are meta-GGAs, and HSE06 is a screened hybrid. A quadrupole coupling, as NMR sees it, is C_Q = eQV_zz/h, where V_zz is the largest principal value in size of the electric field gradient at the nucleus, with the atoms at rest and no spin. η is that tensor's asymmetry, from 0 to 1, and near 1 the sign of C_Q means little. Q is 2.85783 for ²H, −25.58 for ¹⁷O, 772 for ¹¹⁵In, 107 for ⁷¹Ga and 122 for ⁶⁷Zn, in mb (Pyykkö, Mol. Phys. 116, 1328, 2018), the last good to 8%. The cores are frozen, so their polarisation is left out. Semicore r²SCAN frees the s and p shells under the metals' d shells, with their _sv_GW potentials at 520 eV. In, Ga and Zn count as bonded to O within 2.65, 2.35 and 2.5 Å, and to H within 2.45, 2.2 and 2.25, and H to O within 1.3. Against PySCF's r²SCAN with all electrons in 11 small molecules, the gradients at In, Ga and Zn were on average 10 to 12% too small with the usual potentials, and 2 to 4% with semicore ones, which free the next s and p shells. With either they were about 4% too small at O, and 3% too large at H. In four cells of amorphous InGaZnO₄, semicore potentials raised In's by 10%, Ga's by 9% and Zn's by 4%. No value here is corrected for that. In five defects' cells with the usual potentials, a cutoff of 600 eV or four k-points moved an element's in r²SCAN by under 1% on average. No larger cell was tried, and no second code has repeated a film. Against seven measured couplings of Zn, Ga and O in crystalline oxides and hydroxides, r²SCAN's median miss was 20%, which misses our bar of 15%, LAK's 20% and HSE06's 18%. r²SCAN's were 20 to 26% too small at three Ga, 43% at the one Zn, and up to 17% too large at three O. With semicore potentials, which we tried afterwards, its median miss was 18%. We found none at In or H, or in a film. The methods share their atoms, so they can agree on a difference that is only the sample's scatter."], "members": [{"member": "In:Ga:Zn = 1:1:1, cooled at 10 K/ps", "note": "Over 8 values, with a standard error of about 5.", "r²SCAN": 200.0, "LAK": 198.0, "HSE06": 211.0, "semicore r²SCAN": 218.0}, {"member": "In:Ga:Zn = 2:1:1, cooled at 10 K/ps", "note": "Over 8 values, with a standard error of about 3.", "r²SCAN": 197.0, "LAK": 195.0, "HSE06": 208.0, "semicore r²SCAN": 215.0}, {"member": "In:Ga:Zn = 3:1:1, cooled at 10 K/ps", "note": "Over 8 values, with a standard error of about 3.", "r²SCAN": 201.0, "LAK": 199.0, "HSE06": 212.0, "semicore r²SCAN": 219.0}, {"member": "In:Ga:Zn = 4:1:1, cooled at 10 K/ps", "note": "Over 7 values, with a standard error of about 4.", "r²SCAN": 199.0, "LAK": 197.0, "HSE06": 210.0, "semicore r²SCAN": 216.0}, {"member": "In:Ga:Zn = 10:1:1, cooled at 30 K/ps", "note": "Over 7 values, with a standard error of about 3.", "r²SCAN": 201.0, "LAK": 199.0, "HSE06": 212.0, "semicore r²SCAN": 218.0}], "agreement": {"margin": 8.0, "all methods": {"on_each_member's_sign": {"agree": 5, "disagree": 0}, "on_each_pair's_order": {"agree": 0, "disagree": 0, "too_close_to_tell": 10}}, "LAK against r²SCAN": {"on_each_member's_sign": {"agree": 5, "disagree": 0}, "on_each_pair's_order": {"agree": 0, "disagree": 0, "too_close_to_tell": 10}, "mean_difference": -2.0, "mean_absolute_difference_as_percent_of_the_mean_size": 1.0, "mean_absolute_difference_in_changes_between_members_as_percent_of_their_mean_size": null}, "HSE06 against r²SCAN": {"on_each_member's_sign": {"agree": 5, "disagree": 0}, "on_each_pair's_order": {"agree": 0, "disagree": 0, "too_close_to_tell": 10}, "mean_difference": 11.0, "mean_absolute_difference_as_percent_of_the_mean_size": 5.5, "mean_absolute_difference_in_changes_between_members_as_percent_of_their_mean_size": null}, "semicore r²SCAN against r²SCAN": {"on_each_member's_sign": {"agree": 5, "disagree": 0}, "on_each_pair's_order": {"agree": 0, "disagree": 0, "too_close_to_tell": 10}, "mean_difference": 17.6, "mean_absolute_difference_as_percent_of_the_mean_size": 8.8, "mean_absolute_difference_in_changes_between_members_as_percent_of_their_mean_size": null}}}]}